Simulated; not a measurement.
{"formula": "AgAlTe2", "space_group": "I-42d", "property": "the band gap as a Kohn–Sham gap plus an explicit derivative discontinuity", "method": {"name": "the GLLB-SC potential, starting from the crystal as relaxed in r²SCAN+rVV10", "program": "GPAW 26.7.0", "run_in": "GLLB-SC", "in_general": "Kuisma and colleagues' potential (2010) models exact exchange, and jumps when an electron is added. It runs self-consistently on the ground state's structure, in any antiferromagnetic order, without spin–orbit coupling. Against measured gaps (Tran and Blaha's list, 2017), at measured cells, ours err by 0.35 eV without bias for 29 common s–p semiconductors. They average 0.8 eV too high for 19 wide-gap insulators, and 0.9 too low for four copper(I) compounds. GPAW gives the levels and the discontinuity, and our own scripts find the band edges. Any check in JDFTx uses pseudopotentials from an atomic solver of our own, since it can't read GPAW's files."}, "values": {"band_gap_in_GLLB-SC_in_eV": 2.33, "excess_of_the_least_direct_gap_over_the_band_gap_in_GLLB-SC_in_eV": 0}, "structure": {"cell": {"a": 6.344, "c": 12.019}, "sites": [["Ag", "4a", 0, 0, 0], ["Al", "4b", 0, 0, 0.5], ["Te", "8d", 0.2706, 0.25, 0.125]], "relaxed_in": "r²SCAN+rVV10", "starting_structure": "a measured one from the Crystallography Open Database"}, "notes_on_the_results": {"notes": ["Band gap in GLLB-SC, by GPAW, on the structure that r²SCAN+rVV10 gave: 2.33 eV, direct, at Γ.", "The Kohn–Sham levels lie 1.66 eV apart, and the derivative discontinuity raises the empty ones by 0.67 eV.", "Band gap in r²SCAN+rVV10 itself, by our DFT code in the ground state: 1.71 eV, direct, at Γ."]}, "run_times": {"this_calculation": ["GPAW, GLLB-SC ground state and band-edge search (8 atoms, 36 k-points): 97 s on 16 vCPUs (Intel Xeon)."]}}